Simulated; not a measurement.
{"title": "A matched pair for the selective deposition of Mo: MoO₂Cl₂, with butanal as the inhibitor, on TiSi₂(001) and on HfO₂", "precursor": "MoO₂Cl₂ [dichlorodioxomolybdenum]", "inhibitor": "butanal", "co-reactant": "H₂ [hydrogen]", "series": ["Selective deposition: MoO₂Cl₂ [dichlorodioxomolybdenum], after butanal, on two surfaces. The first is each member in turn, and the second is amorphous HfO₂ with 6.7 OH per nm²", "Selective deposition: MoO₂Cl₂ [dichlorodioxomolybdenum], after each inhibitor, on two surfaces. The first is bare C54-TiSi₂(001), and the second is amorphous HfO₂ with 6.7 OH per nm²"], "method": "Plane-wave PAW DFT, on periodic slabs. Learned potentials quenched any glass and proposed the poses and paths, and r²SCAN+rVV10 refined the lowest, so it gives the structures, bond lengths and charges. The other functionals' energies are single points on those structures, with hybrids only where the slab has a gap. A lower pose or path may exist, and only a few sorts of first reaction were searched. On a layer those were up to three sorts at what is left of the surface, and one attack on the inhibitor.", "known_errors": "Such calculations failed our test of whether they predict a measured selectivity. A kinetic rule, which we fixed beforehand, turned their energies into a call of growth on one surface, on the other, or with no selectivity. It was right for 22 of 50 published cases (44%), where always saying “no selectivity” is right for 25. Of the 25 selective cases it got 6 and had 3 backwards, and it called 9 of the other 25 selective. Where all the functionals agreed it was right for 19 of 38. On 24 further cases it got 11, as does that same guess. This tests the slabs, the energies and that rule together, and says nothing of any one energy's accuracy. The simpler comparisons of rates that are given here weren't tested themselves, and neither they nor the methods' agreement should be read as a forecast of whether or where a film grows. Each surface is one small, ideal patch, which is taken to stay as it is. A rate is that of the most reactive site that was found, however scarce, so a face with few such sites can seem as reactive as one with many. Steps, grain boundaries, dirt, later reactions, the precursor's decomposition in the gas and the growth of nuclei are left out, so a ratio of first steps' rates isn't a film's selectivity. This method's transition states missed our check against measurements: r²SCAN+rVV10 put 18 of 19, mostly of small molecules on silicon and metals, lower against the gas than experiments do, and was off by 0.38 eV on average (76% of their mean size, or 3.7 decades in a rate at 250 °C), and rev-vdW-DF2 by 0.30 eV (59%). A second check judged r²SCAN+rVV10's mean errors by pass marks that we fixed beforehand. Its measurements are mostly of small molecules, and its desorptions mostly of weakly bound ones, near 200 K. The 55 free-energy barriers to desorption from metals were 22% off, mostly too high, which passes, but is no better than guessing one value for all (rev-vdW-DF2 was 30% off, mostly too low, and misses). Without Au and Ag r²SCAN+rVV10's error is 32%, which would miss. The 31 on bare oxides and graphite were 18% off, which passes (rev-vdW-DF2 was 29% off, and misses). The 20 prefactors of desorption were 1.5 decades off, mostly too high, which only just passes, but is no better than guessing one value for all. The 16 free-energy barriers to a first reaction on metals were 26% off, mostly too low, which misses (rev-vdW-DF2 was 26% off, mostly too low, and misses). The 14 free-energy barriers to a layer's decomposition on metals were 51% off, mostly too high, which misses, and is no better than guessing one value for all (rev-vdW-DF2 was 50% off, and misses). The worst was four times too high, in a perfect layer that left its fragments no free site, and 3 more layers gave no value. The 10 chances that a precursor reacts at a collision were 4.2 decades off, too high in 8, which misses, and is no better than guessing one value for all (rev-vdW-DF2 was 4.0 decades off, too high in 8, and misses). About half of those references are our estimates from the dose that saturates a face, whereas the calculation is for its best site. The 12 chances that H₂ or CH₄ reacts at a collision with a metal were 1.6 decades off, too high in 12, which passes (rev-vdW-DF2 was 1.0 decades off, too high in 10, and passes). The 43 full layers' densities were 27% off, which misses. On metals the outcome was right for 42 of 43 molecules that react on heating, and 18 of 27 that leave whole, which misses. Another 5 of its slowest cases hadn't ended. No rate was checked for a precursor of Mo, Ru or Hf, on a native oxide, or for any precursor on a layer. The TiSi₂(001) slab isn't in its lowest form. The values here count from the slab as it was prepared, unless they say otherwise. We didn't test whether a state has taken a lower form.", "definitions": "Energies are electronic ones, in eV, with no zero-point term. A binding energy, a top and a reaction energy count from the surface and the molecule apart, and are negative where they lie lower. A reaction's top is its highest saddle, or what stands in for one, and its products may lie higher still. Its barrier is that top above the whole molecule's bound state, as it's given. No barrier was searched between that state and the gas or a path's start, so the desorption barrier is taken as the binding's size. A reaction's values are those of the site where its path was followed, and its product may lie lower at another. A table of the fastest reaction's rates takes each method's own fastest at each temperature. But on a layer each reaction's way in from the gas was followed too, and gives the top where it's the harder step. A layer's loss counts from the intact layer, with any co-reactant apart. It's that of one of the better-held molecules, so a weaker one may go sooner, and the last ones later. A method that has no value for it is given r²SCAN+rVV10's in the fates. Those and the uptakes are a freshly dosed layer's, before any co-reactant. A star marks what is bound to the surface, and ·H a molecule or ligand that has taken up a hydrogen.", "rates": {"about": "Rates are by transition-state theory, from each named method's energies on r²SCAN+rVV10's structures, with a value for each temperature. The spread is the range of the methods' logarithms. rev-vdW-DF2 and optB88-vdW are close kin, so their agreement shows little. Gases are ideal, with their translation, rigid rotation, symmetry number and spin. Calculated vibrations are r²SCAN+rVV10's harmonic ones, of the whole molecule and of the surface's light atoms that it engages. A small imaginary one counts as real, and any under 50 cm⁻¹ is raised to that. Vibrations from the clean face are r²SCAN+rVV10's harmonic ones for the same sort of state without the inhibitor, so they leave out any entropy that crowding takes. Estimated vibrations come from a rule of ours, which turns a gas's rigid motions into soft vibrations and is fitted to calculated ones, so their prefactors are only typical ones. On 919 calculated states, most of them outside that fit, it misses the free energy's thermal part by 12% on average (about 13-fold in a rate at 280 °C), and by far more with bulky ligands, so it's shifted to match a like calculated state where there is one. Every site is taken to cover 0.2 nm², to match the calculated one, to ignore its neighbours and to trap each molecule that strikes it while it's empty. Desorption follows from that by detailed balance. “At once” marks a constant over kT/h, about 10¹³ s⁻¹, where this theory fails and no spread is given. A reaction's rate is how fast an unreacted site is converted for good, if that were its only reaction. A product can fall back until its by-product leaves, or until a further step uses it up, which is assumed to take a second. Only the time that a site spends unreacted is counted, so a rate can exceed that step's. A reaction with no barrier, whose product lies below the bound molecule, is taken straight from the gas, with no wait as that molecule, so its rate is an upper limit. An H atom that splits off an arriving molecule on a metal is assumed not to return. The rate includes the wait for a molecule, so it can't exceed the collisions, and methods that all reach that limit may still differ on the barrier. Tunnelling, other conformers and a weakly bound molecule's free gliding are left out, so the spread isn't the whole error. These are single steps on an ideal face, and not rates of growth.", "celsius": [250, 400, 550], "pressures_Pa": {"precursor": 10, "inhibitor": 100, "co-reactant": 100}}, "surfaces": {"TiSi₂(001)": {"is": "bare C54-TiSi₂(001)", "note": "This four-layer slab takes a slight (2×1) distortion, which is calculated and not a measured one.", "work_function_eV": {"r²SCAN+rVV10": 3.84}}, "HfO₂": {"is": "amorphous HfO₂ with 6.7 OH per nm²", "note": "This is one patch of 1.2 nm² of one glass, whose sites differ from each other and from other patches'.", "slab's_band_edges_from_the_vacuum_eV": {"r²SCAN+rVV10": {"highest_filled": -5.69, "lowest_empty": -1.4}, "HSE06-D3(BJ)": {"highest_filled": -6.39, "lowest_empty": -1.07}}}}, "precursor_on_the_clean_surfaces": {"TiSi₂(001)": {"cell": "1.57 nm², 96 atoms before the gas, 3×3 k-points and 540 eV", "whole_molecule": {"held_by": "2 bonds between its O and the face's Ti, 2 bonds between its Mo and the face's Si and 2 bonds between its Cl and the face's Ti", "shortest_distances_Å": {"its O to the face's Ti": 1.84, "its Mo to the face's Si": 2.46, "its Cl to the face's Ti": 2.68}, "its_most_stretched_bond": "Mo–O, by 16%", "bader_charge_of_the_bound_molecule_e": -2.19, "binding_energy_eV": {"r²SCAN+rVV10": -5.51, "rev-vdW-DF2": -5.18, "optB88-vdW": -5.22, "spread": "0.33 eV (6%)"}, "vibrations": "calculated", "desorption": {"log10_prefactor_per_second_at_400_C": 18.7, "log10_rate_constant_per_second": {"r²SCAN+rVV10": [-33.2, -21.6, -14.3], "rev-vdW-DF2": [-30.1, -19.2, -12.3], "optB88-vdW": [-30.4, -19.4, -12.5], "spread": [3.1, 2.4, 2.0]}}}, "fastest_reaction_by_r²SCAN+rVV10_at_400_C": {"equation": "MoO₂Cl₂ → MoOCl* + O* + Cl*, in which further bonds part too", "doubts": ["Some of these results are doubtful; see the notes after them."], "sort": "scission of its Mo–O bond", "lengths_at_its_top_Å": {"Mo–O, parting": 2.81}, "bader_charge_of_the_gas's_atoms_at_its_end_e": -3.37, "barrier_eV": {"r²SCAN+rVV10": 0.18, "rev-vdW-DF2": 0.3, "optB88-vdW": 0.27, "spread": "0.12 eV (67%)"}, "reaction_energy_eV": {"r²SCAN+rVV10": -6.13, "rev-vdW-DF2": -5.68, "optB88-vdW": -5.75, "spread": "0.45 eV (7%)"}, "vibrations": "calculated and estimated", "log10_prefactor_per_second_at_400_C": 12.7, "notes_on_the_results": {"doubts": ["Another proposed path, which might be lower, came to nothing in DFT.", "Bonds other than its own changed too, and the energies include that.", "Its reaction energy is that of a lower form of the product, to which no way was calculated."]}}, "log10_rate_of_the_fastest_reaction_per_site_per_second": {"r²SCAN+rVV10": [4.2, 4.1, 4.0], "rev-vdW-DF2": [4.2, 4.0, 3.7], "optB88-vdW": [4.2, 4.1, 3.8], "spread": [0.0, 0.1, 0.3]}, "other_reactions": [{"equation": "MoO₂Cl₂ → MoO₂Cl* + Cl*", "r²SCAN+rVV10": {"reaction_energy_eV": -5.48}, "notes_on_the_results": {"doubts": ["No barrier was found.", "At 400 °C its product mostly falls back."]}}]}, "HfO₂": {"cell": "1.19 nm², 105 atoms before the gas, 1×1 k-points and 540 eV", "doubts": ["Some of these results are doubtful; see the notes after them."], "whole_molecule": {"held_by": "2 bonds between its Mo and the face's O, 1 bond between its O and the face's Hf, 1 hydrogen bond between its Cl and the face's H and 1 hydrogen bond between its O and the face's H", "shortest_distances_Å": {"its Mo to the face's O": 2.07, "its O to the face's Hf": 2.21, "its Cl to the face's H": 2.14}, "its_most_stretched_bond": "Mo–Cl, by 9%", "bader_charge_of_the_bound_molecule_e": -0.22, "binding_energy_eV": {"r²SCAN+rVV10": -1.92, "rev-vdW-DF2": -1.5, "optB88-vdW": -1.7, "HSE06-D3(BJ)": -1.88, "ωB97M-V": -1.86, "spread": "0.42 eV (22%)"}, "vibrations": "calculated", "desorption": {"log10_prefactor_per_second_at_400_C": 18.1, "log10_rate_constant_per_second": {"r²SCAN+rVV10": [0.8, 4.7, 7.1], "rev-vdW-DF2": [4.8, 7.8, 9.7], "optB88-vdW": [3.0, 6.4, 8.5], "HSE06-D3(BJ)": [1.3, 5.0, 7.4], "ωB97M-V": [1.4, 5.1, 7.5], "spread": [4.0, 3.1, 2.6]}}}, "fastest_reaction_by_r²SCAN+rVV10_at_400_C": {"equation": "O–H* + MoO₂Cl₂ → O–MoO₂Cl* + HCl", "doubts": ["Some of these results are doubtful; see the notes after them."], "sort": "exchange of its Cl with the face's O–H", "lengths_at_its_top_Å": {"O–H, parting": 1.37, "H–Cl, forming": 1.44, "Mo–O, forming": 1.89}, "barrier_eV": {"r²SCAN+rVV10": 0.59, "rev-vdW-DF2": 0.48, "optB88-vdW": 0.54, "HSE06-D3(BJ)": 0.46, "ωB97M-V": 0.71, "spread": "0.25 eV (42%)"}, "reaction_energy_with_the_by_product_in_the_gas_eV": {"r²SCAN+rVV10": -1.02, "rev-vdW-DF2": -0.77, "optB88-vdW": -0.89, "HSE06-D3(BJ)": -1.1, "ωB97M-V": -1.01, "spread": "0.33 eV (32%)"}, "the_same_with_the_product_settled_to_a_lower_form_which_the_rates_do_not_use_eV": {"r²SCAN+rVV10": -1.22, "rev-vdW-DF2": -0.93, "optB88-vdW": -1.05, "HSE06-D3(BJ)": -1.31, "ωB97M-V": -1.21, "spread": "0.38 eV (31%)"}, "desorption_barrier_of_the_by_product_eV": {"r²SCAN+rVV10": 0.36, "rev-vdW-DF2": 0.33, "optB88-vdW": 0.36, "HSE06-D3(BJ)": 0.38, "ωB97M-V": 0.28, "spread": "0.10 eV (28%)"}, "vibrations": "calculated", "log10_prefactor_per_second_at_400_C": 12.4, "notes_on_the_results": {"doubts": ["An approximate top stands in for its transition state, so its rate is rough.", "Its top is a saddle that a separate search of ours found, and wasn't converged again here."]}}, "log10_rate_of_the_fastest_reaction_per_site_per_second": {"r²SCAN+rVV10": [4.2, 4.2, 4.1], "rev-vdW-DF2": [4.2, 4.2, 4.0], "optB88-vdW": [4.2, 4.2, 4.1], "HSE06-D3(BJ)": [4.2, 4.2, 4.1], "ωB97M-V": [4.2, 4.2, 4.1], "spread": [0.0, 0.0, 0.1]}, "other_reactions": [{"equation": "MoO₂Cl₂ → MoO₂Cl* + Cl*", "doubts": ["Some of these results are doubtful; see the notes after them."], "r²SCAN+rVV10": {"reaction_energy_eV": -1.87}, "notes_on_the_results": {"doubts": ["At 400 °C its product mostly falls back.", "One of its bonds parts where no saddle was located, so its saddle is that of another stage.", "Its saddle is very loose, or another motion's."]}}, {"equation": "O–H* + MoO₂Cl₂ → O–MoOCl₂(OH)*", "doubts": ["Some of these results are doubtful; see the notes after them."], "r²SCAN+rVV10": {"reaction_energy_eV": -1.96}, "notes_on_the_results": {"doubts": ["At 400 °C its product mostly falls back.", "Its reaction energy is that of a lower form of the product, to which no way was calculated."]}}], "notes_on_the_results": {"doubts": ["D3's coefficients for Mo switch near these structures, by a step of about 0.09 eV for each such atom, so HSE06-D3(BJ)'s values are less sure."]}}}, "inhibitor_on_the_clean_surfaces": {"TiSi₂(001)": {"cell": "1.57 nm², 96 atoms before the gas, 3×3 k-points and 540 eV", "doubts": ["Some of these results are doubtful; see the notes after them."], "whole_molecule": {"held_by": "1 bond between its O and the face's Si, 1 bond between its C and the face's Si and 1 bond between its O and the face's Ti", "shortest_distances_Å": {"its O to the face's Si": 1.8, "its C to the face's Si": 1.97, "its O to the face's Ti": 2.22}, "its_most_stretched_bond": "C–O, by 21%", "bader_charge_of_the_bound_molecule_e": -1.54, "binding_energy_eV": {"r²SCAN+rVV10": -2.45, "rev-vdW-DF2": -2.27, "optB88-vdW": -2.32, "spread": "0.18 eV (7%)"}, "vibrations": "calculated", "desorption": {"log10_prefactor_per_second_at_400_C": 18.5, "log10_rate_constant_per_second": {"r²SCAN+rVV10": [-4.0, 1.0, 4.2], "rev-vdW-DF2": [-2.3, 2.3, 5.3], "optB88-vdW": [-2.8, 2.0, 5.0], "spread": [1.7, 1.3, 1.1]}}}, "fastest_reaction_by_r²SCAN+rVV10_at_400_C": {"equation": "butanal → C₄H₇O* + H*, by C–H scission", "doubts": ["Some of these results are doubtful; see the notes after them."], "sort": "scission of one of its C–H bonds", "lengths_at_its_top_Å": {"C–H, parting": 1.71}, "bader_charge_of_the_gas's_atoms_at_its_end_e": -2.44, "barrier_eV": {"r²SCAN+rVV10": 0.81, "rev-vdW-DF2": 0.71, "optB88-vdW": 0.79, "spread": "0.10 eV (12%)"}, "top_eV": {"r²SCAN+rVV10": -1.64, "rev-vdW-DF2": -1.56, "optB88-vdW": -1.53, "spread": "0.11 eV (7%)"}, "reaction_energy_eV": {"r²SCAN+rVV10": -2.13, "rev-vdW-DF2": -1.98, "optB88-vdW": -1.97, "spread": "0.16 eV (8%)"}, "vibrations": "calculated", "log10_prefactor_per_second_at_400_C": 12.5, "notes_on_the_results": {"doubts": ["By r²SCAN+rVV10 at 400 °C its H could return within a second, so its rate holds only if that H is carried off.", "Its reaction energy is that of a lower form of the product, to which no way was calculated."]}}, "log10_rate_of_the_fastest_reaction_per_site_per_second": {"r²SCAN+rVV10": [5.3, 5.4, 5.3], "rev-vdW-DF2": [5.4, 5.4, 5.3], "optB88-vdW": [5.4, 5.4, 5.3], "spread": [0.1, 0.0, 0.0]}, "notes_on_the_results": {"doubts": ["The bound molecule has a bond far longer than in the gas (C–O, by 21%), so it's only loosely called whole."]}}, "HfO₂": {"cell": "1.19 nm², 105 atoms before the gas, 1×1 k-points and 540 eV", "whole_molecule": {"held_by": "1 bond between its O and the face's Hf", "shortest_distances_Å": {"its O to the face's Hf": 2.38}, "bader_charge_of_the_bound_molecule_e": 0.0, "binding_energy_eV": {"r²SCAN+rVV10": -1.22, "rev-vdW-DF2": -1.01, "optB88-vdW": -1.24, "HSE06-D3(BJ)": -1.23, "ωB97M-V": -1.28, "spread": "0.27 eV (22%)"}, "vibrations": "calculated", "desorption": {"log10_prefactor_per_second_at_400_C": 17.5, "log10_rate_constant_per_second": {"r²SCAN+rVV10": [7.1, 9.4, 10.9], "rev-vdW-DF2": [9.1, 11.0, 12.2], "optB88-vdW": [7.0, 9.3, 10.8], "HSE06-D3(BJ)": [7.0, 9.4, 10.9], "ωB97M-V": [6.5, 9.0, 10.5], "spread": [2.6, 2.0, 1.7]}}}, "fastest_reaction_by_r²SCAN+rVV10_at_400_C": {"equation": "butanal → C₄H₇O* + H*, as an enolate", "doubts": ["Some of these results are doubtful; see the notes after them."], "sort": "loss of a proton from the carbon next to its C=O", "lengths_at_its_top_Å": {"C–H, parting": 1.37, "H–O, forming": 1.28, "O–Hf, forming": 2.19}, "bader_charge_of_the_gas's_atoms_at_its_end_e": -0.1, "barrier_eV": {"r²SCAN+rVV10": 0.86, "rev-vdW-DF2": 0.85, "optB88-vdW": 0.95, "HSE06-D3(BJ)": 0.96, "ωB97M-V": 1.2, "spread": "0.35 eV (41%)"}, "top_eV": {"r²SCAN+rVV10": -0.36, "rev-vdW-DF2": -0.16, "optB88-vdW": -0.28, "HSE06-D3(BJ)": -0.27, "ωB97M-V": -0.08, "spread": "0.28 eV (78%)"}, "reaction_energy_eV": {"r²SCAN+rVV10": -0.99, "rev-vdW-DF2": -0.76, "optB88-vdW": -0.91, "HSE06-D3(BJ)": -1.02, "ωB97M-V": -0.86, "spread": "0.26 eV (26%)"}, "vibrations": "calculated", "log10_prefactor_per_second_at_400_C": 12.6, "notes_on_the_results": {"doubts": ["By r²SCAN+rVV10 at 400 °C its product mostly falls back, so its rate rests on the assumed further step, and would be higher if that is quicker.", "Its reaction energy is that of a lower form of the product, to which no way was calculated."]}}, "log10_rate_of_the_fastest_reaction_per_site_per_second": {"rev-vdW-DF2": [-5.7, -7.2, -8.1], "optB88-vdW": [-4.3, -6.1, -7.2], "HSE06-D3(BJ)": [-3.2, -5.3, -6.6], "ωB97M-V": [-4.6, -6.3, -7.4]}, "other_reactions": [{"equation": "butanal → butanal*, bound by its C and its O", "r²SCAN+rVV10": {"top_eV": -0.85, "reaction_energy_eV": -0.92}, "notes_on_the_results": {"doubts": ["At 400 °C its product mostly falls back."]}}, {"equation": "O–H* + butanal → O–(butanal·H)*", "r²SCAN+rVV10": {"reaction_energy_eV": -0.75}, "notes_on_the_results": {"doubts": ["At 400 °C its product mostly falls back.", "A neighbouring proton served, and at the path's end its group hasn't got the reacting group's own in return."]}}]}}, "inhibitor_layers": {"TiSi₂(001)": {"form": "a layer of C₄H₇O and H from butanal, held by O–Ti, C–Si and C–Ti bonds (butanal → C₄H₇O* + H*)", "molecules_in_the_cell": 6, "molecules_per_nm2": 3.8, "height_Å": 5.3, "bonds_to_the_face": {"C–Ti": {"for_each_molecule": 1.2, "mean_Å": 2.44}, "C–Si": {"for_each_molecule": 2.0, "mean_Å": 2.03}, "O–Ti": {"for_each_molecule": 1.0, "mean_Å": 1.96}, "O–Si": {"for_each_molecule": 0.3, "mean_Å": 1.72}}, "share_of_the_face_hidden_from_above": 0.89, "widest_opening_from_above_Å": 2.0, "widest_opening_with_one_missing_Å": 3.1, "energy_of_adding_the_first_eV": {"r²SCAN+rVV10": -2.01, "rev-vdW-DF2": -1.87, "optB88-vdW": -1.85, "spread": "0.16 eV (8%)"}, "loss_by_heat": {"equation": "C₄H₇O* → C₃H₇* + CO*", "doubts": ["Some of these results are doubtful; see the notes after them."], "top_eV": {"r²SCAN+rVV10": 1.55, "rev-vdW-DF2": 1.47, "optB88-vdW": 1.45, "spread": "0.10 eV (6%)"}, "reaction_energy_eV": {"r²SCAN+rVV10": 1.34, "rev-vdW-DF2": 1.3, "optB88-vdW": 1.23, "spread": "0.11 eV (8%)"}, "vibrations": "calculated and estimated", "log10_rate_of_crossing_its_top_per_molecule_per_second": {"r²SCAN+rVV10": [-1.2, 2.1, 4.2], "rev-vdW-DF2": [-0.4, 2.7, 4.7], "optB88-vdW": [-0.2, 2.9, 4.9], "spread": [1.0, 0.8, 0.7]}, "notes_on_the_results": {"doubts": ["By r²SCAN+rVV10 at 400 °C its product mostly falls back, so its rate of crossing is an upper limit on its decomposing by this path.", "In C₄H₇O* → C₃H₇* + CO* nothing was followed to the gas. Its products lie where the path ended, which may be far above their lowest places. So the molecule may decompose nearly as fast as it crosses that top."]}}}, "HfO₂": {"no_layer": "No layer was built, since by r²SCAN+rVV10 the whole molecule leaves within a second even at 100 °C, and no reaction that was found would leave a lasting product within an hour at 1 kPa and up to 400 °C."}}, "precursor_on_a_full_layer": {"TiSi₂(001)": {"note": "These take the layer as given, though r²SCAN+rVV10 doesn't show it to stay at 400 or 550 °C.", "cell": "1.57 nm², with 174 atoms in the slab and its layer, 2×2 k-points and a cutoff of 540 eV", "doubts": ["Some of these results are doubtful; see the notes after them."], "not_searched": ["The products of scission of its Mo–Cl bond didn't keep their bonds as DFT relaxed them.", "The products of an attack at the O that anchors the inhibitor, with a ligand going to the face's Si didn't keep their bonds as DFT relaxed them."], "whole_molecule": {"held_by": "bonding of its O to the face's Ti, bonding of its Mo to the face's Si and bonding of its Cl to the face's Ti", "shortest_distances_Å": {"its Cl to the face's Ti": 2.64, "its Mo to the face's Si": 2.65, "its O to the face's Ti": 1.82}, "height_of_its_Mo_above_the_undisturbed_layer's_highest_heavy_atom_Å": -2.7, "bader_charge_of_the_bound_molecule_e": -1.03, "binding_energy_eV": {"r²SCAN+rVV10": -2.07, "rev-vdW-DF2": -1.82, "optB88-vdW": -1.98, "spread": "0.25 eV (12%)"}, "vibrations": "estimated", "desorption": {"log10_prefactor_per_second_at_400_C": 17.9, "log10_rate_constant_per_second": {"r²SCAN+rVV10": [-0.4, 3.7, 6.3], "rev-vdW-DF2": [2.0, 5.6, 7.8], "optB88-vdW": [0.5, 4.4]}}}, "fastest_reaction_by_r²SCAN+rVV10_at_400_C": {"equation": "MoO₂Cl₂ → MoOCl₂* + O*", "doubts": ["Some of these results are doubtful; see the notes after them."], "sort": "scission of its Mo–O bond", "reaction_energy_eV": {"r²SCAN+rVV10": -2.59, "rev-vdW-DF2": -2.14, "optB88-vdW": -2.32, "spread": "0.45 eV (17%)"}, "vibrations": "estimated", "notes_on_the_results": {"doubts": ["No barrier was found on the path to its product, so its rate is an upper limit.", "That nothing hinders its way from the gas is the learned potential's finding alone.", "The search moved inhibitors by up to 1.8 Å across the face, and the energies include that. No barrier to those moves was calculated, so the layer may block more than this shows.", "Other bonds changed too, or an inhibitor was pushed up, and the energies include that."]}}, "log10_rate_of_the_fastest_reaction_per_site_per_second": {"r²SCAN+rVV10": [4.2, 4.1, 1.3], "rev-vdW-DF2": [4.2, 1.4, -1.4], "optB88-vdW": [4.2, 2.7, -0.3], "spread": [0.0, 2.7, 2.7]}, "notes_on_the_results": {"doubts": ["A proton of the surface has already moved in the bound state, from which no path was searched, so a barrier from it is an upper limit, and a rate that waits on it a lower one.", "The search met a form of the layer that lies 0.37 eV below the one that it was given, and its energies count from that.", "Other bonds changed too, or an inhibitor was pushed up, and the energies include that."]}}}, "precursor_on_a_layer_with_one_molecule_missing": {"TiSi₂(001)": {"note": "These take the layer as given, though r²SCAN+rVV10 doesn't show it to stay at 400 or 550 °C.", "cell": "1.57 nm², with 161 atoms in the slab and its layer, 2×2 k-points and a cutoff of 540 eV", "doubts": ["Some of these results are doubtful; see the notes after them."], "not_searched": ["No further reaction was searched, since in the learned potential the precursor reacts freely with the face itself."], "whole_molecule": {"held_by": "bonding of its O to the face's Ti, bonding of its Mo to the face's Si, bonding of its Mo to an inhibitor's H and bonding of its Cl to the face's Ti", "shortest_distances_Å": {"its Mo to the face's Si": 2.48, "its O to the face's Ti": 1.83}, "height_of_its_Mo_above_the_undisturbed_layer's_highest_heavy_atom_Å": -2.6, "bader_charge_of_the_bound_molecule_e": -1.57, "binding_energy_eV": {"r²SCAN+rVV10": -3.37, "rev-vdW-DF2": -2.98, "optB88-vdW": -3.14, "spread": "0.39 eV (12%)"}, "vibrations": "estimated", "desorption": {"log10_prefactor_per_second_at_400_C": 17.9, "log10_rate_constant_per_second": {"r²SCAN+rVV10": [-13.8, -6.7, -2.3], "rev-vdW-DF2": [-10.1, -3.8, 0.1], "optB88-vdW": [-11.6, -5.0, -0.9], "spread": [3.7, 2.9, 2.4]}}}, "fastest_reaction_by_r²SCAN+rVV10_at_400_C": {"equation": "MoO₂Cl₂ → MoO₂Cl* + Cl*", "doubts": ["Some of these results are doubtful; see the notes after them."], "sort": "scission of its Mo–Cl bond", "lengths_at_its_top_Å": {"Mo–Cl, parting": 2.45}, "barrier_eV": {"r²SCAN+rVV10": 0.95, "rev-vdW-DF2": 0.83, "optB88-vdW": 0.84, "spread": "0.12 eV (13%)"}, "top_eV": {"r²SCAN+rVV10": -2.42, "rev-vdW-DF2": -2.15, "optB88-vdW": -2.3, "spread": "0.27 eV (11%)"}, "reaction_energy_eV": {"r²SCAN+rVV10": -3.97, "rev-vdW-DF2": -3.61, "optB88-vdW": -3.79, "spread": "0.36 eV (9%)"}, "vibrations": "from the clean face and estimated", "log10_prefactor_per_second_at_400_C": 13.2, "notes_on_the_results": {"doubts": ["Its saddle wasn't followed down to the reactants and the products.", "The search moved inhibitors by up to 2.4 Å across the face, and the energies include that. No barrier to those moves was calculated, so the layer may block more than this shows.", "Other bonds changed too, or an inhibitor was pushed up, and the energies include that."]}}, "log10_rate_of_the_fastest_reaction_per_site_per_second": {"r²SCAN+rVV10": [3.8, 3.9, 3.3], "rev-vdW-DF2": [4.2, 3.9, 3.4], "optB88-vdW": [4.2, 4.0]}, "notes_on_the_results": {"doubts": ["Other bonds changed too, or an inhibitor was pushed up, and the energies include that."]}}}, "comparison": {"about": "These are calculated steps on ideal slabs, and no forecast of whether or where a film grows, even where the methods agree. A rule that we built on such steps called 22 of 50 published cases of selective deposition rightly (44%), where always saying “no selectivity” gets 25. What follows comes from the same states as the rates above. The precursor's uptake is how often an empty site gains it for at least a second. Where the bound molecule stays that long, every collision is assumed to count, less any that a calculated saddle before that state turns back. Otherwise it's the collisions times the chance of its likeliest reaction that leaves its central atom there. It has a range where a product can fall back or carry that atom off, or where the whole molecule, if it ignored its neighbours, would fill most sites but leaves within a second, as the further step that uses that state up takes a second or no time. Where r²SCAN+rVV10 has a by-product leave within that second, its calculated exit is the further step, and gives no range. By our own criterion the inhibitor stays where a lone molecule takes the layer's form within 100 s at 100 Pa, and then can't return to the gas within a second. A form that loses an H to a metal, or an acidic one to a bare metallic nitride's N or a metal's adsorbed O (whose hop to the metal is assumed), stays instead unless it's over 0.2 eV uphill in free energy, with that H adsorbed or gone as H₂ at 0.1 Pa, and always where we lack the H's energy. The layer is then taken to be complete, unless heat removes one of its molecules, or takes one over the top of a scission on a metal (other than a β hydrogen's), within a second, which may only thin it, and the precursor then has no rate. Nor has it where a form that wouldn't last crosses such a top, or loses one of two fragments other than H, sooner than it returns to the gas. Otherwise, where no form stays the surface is taken to be clean, though a few molecules may still break there, and where only another form does, whose layer wasn't calculated, the precursor has no rate. A layer is full by our own cut-off on what a further molecule gains, and a missing molecule's site is as it was before the inhibitor came. Further bonds, cross-links and reactions of a molecule's leftover ligands are left out, and only a few sorts of loss were searched. A form that has given off a by-product is assumed not to return, though on a hydroxylated oxide it might, by taking a neighbouring OH's proton.", "the_inhibitor's_fate": {"TiSi₂(001)": {"r²SCAN+rVV10": ["stays but may not fill its layer", "thins or decomposes", "thins or decomposes"], "rev-vdW-DF2": ["stays but may not fill its layer", "thins or decomposes", "thins or decomposes"], "optB88-vdW": ["stays but may not fill its layer", "thins or decomposes", "thins or decomposes"]}, "HfO₂": {"r²SCAN+rVV10": ["doesn't stay", "doesn't stay", "doesn't stay"], "rev-vdW-DF2": ["doesn't stay", "doesn't stay", "doesn't stay"], "optB88-vdW": ["doesn't stay", "doesn't stay", "doesn't stay"], "HSE06-D3(BJ)": ["doesn't stay", "doesn't stay", "doesn't stay"], "ωB97M-V": ["doesn't stay", "doesn't stay", "doesn't stay"]}}, "log10_of_the_precursor's_uptake_on_TiSi₂(001)_over_that_on_HfO₂": {"without the inhibitor": {"r²SCAN+rVV10": [0.0, 0.0, 0.0], "rev-vdW-DF2": [0.0, 0.0, 0.1], "optB88-vdW": [0.0, 0.0, 0.0], "spread": [0.0, 0.0, 0.1]}}, "at_400_C": {"the inhibitor": "By r²SCAN+rVV10, on TiSi₂(001) the inhibitor thins or decomposes, and on HfO₂ it doesn't stay. On TiSi₂(001) the layer's form lasts only if the H that it loses is carried off. On TiSi₂(001) heat breaks up a better-held molecule of the layer in very roughly 10^-2 s (C₄H₇O* → C₃H₇* + CO*, +1.3 eV), though its fragments may rejoin. What that leaves can differ from the calculated gap. On HfO₂ the inhibitor might stay by a reaction that was only partly calculated.", "without the inhibitor": "By r²SCAN+rVV10, on TiSi₂(001) the precursor binds by 5.5 eV and stays, and is assumed to be taken up at every collision, which is an upper limit, as any barrier on its way in is left out. On HfO₂ the precursor is taken up by reacting (O–H* + MoO₂Cl₂ → O–MoO₂Cl* + HCl), at very roughly 10^4 s⁻¹. On HfO₂ the top is approximate, so the rate is rough. Its calculated uptake is within tenfold on the two by all 3 methods. It's over 1 s⁻¹ on both by all 3 methods."}}}